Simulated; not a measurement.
{"formula": "ZrCoIrSn", "space_group": "F-43m", "property": "orbital make-up of the electronic states", "method": {"name": "r²SCAN, with Löwdin's projections of the states", "program": "our DFT code", "known_error": "In our tests on 61 crystals, our DFT code and VASP agreed within 0.05 eV on a centre and 1 point on a share nine times in ten, but another choice of orbitals often changes a share by 10 to 60% of itself, and typically moves a centre by 0.1 eV, or by 0.3 for an early metal's d and 0.7 for a metal's p."}, "notes": ["Our DFT code projects the states on free atoms' orbitals, made orthogonal by Löwdin's method, and our own script averages over energy, so counts and shares are approximate.", "A shell's centre is the mean energy of the middle 80% of its filled states, over all its element's atoms, and its marks are the means around their 10% and 90% points. Its count includes its share of the bonds, so a formally empty shell has one too.", "Energies are from the Fermi level, and states are counted down to −12 eV, or −17 for Zr 4d, Sn 5s and Sn 5p. A shell may have gaps between its marks, so its centre is a mean and needn't be a level. Weight in a distant band can pull a mark far out, and the centre too.", "Densities of states are of both spins, and are converged to about 5%, except beside narrow peaks and in dips. Those at the Fermi level are averaged over about 0.1 eV, so beside a steep edge they take in its tail.", "The rest of the states lies in shells that aren't named, such as most elements' outer s, or in no orbital, as between the atoms. Most metals' empty p shells aren't projected on, so their neighbours' counts and shares take in part of that weight.", "These states are calculated without spin–orbit coupling, which would split Ir 5d and Sn 5p.", "The remaining notes are on the crystal's structure and ground state.", "r²SCAN puts the magnetic metals Cr, Fe and Co too low in energy beside many of their compounds, so one that has been made can seem unstable, most of all where that element is among its competing phases.", "r²SCAN can give a metal moments that are too large, or that the real one lacks, and can choose the wrong order."], "values": {"filled_shells": {"Zr 4d": {"electrons_per_atom": 3.2, "centre_eV": -3.2, "lower_mark_eV": -6.4, "upper_mark_eV": -0.9}, "Co 3d": {"electrons_per_atom": 7.8, "centre_eV": -2.55, "lower_mark_eV": -4.3, "upper_mark_eV": -1.3}, "Ir 5d": {"electrons_per_atom": 8.1, "centre_eV": -3.44, "lower_mark_eV": -5.3, "upper_mark_eV": -1.8}, "Sn 5s": {"electrons_per_atom": 1.3, "centre_eV": -9.16, "lower_mark_eV": -10.3, "upper_mark_eV": -4.4}, "Sn 5p": {"electrons_per_atom": 3.0, "centre_eV": -4.39, "lower_mark_eV": -6.5, "upper_mark_eV": -1.4}}, "states_at_the_fermi_level_per_eV_per_atom": 0.035, "mean_states_per_eV_per_atom_in_ranges_from_the_fermi_level": {"−1.5 to 0 eV": 0.51, "−0.3 to 0 eV": 0.086, "0 to 0.3 eV": 0.063, "0 to 1.5 eV": 0.58}, "shares_at_the_fermi_level_percent": {"Zr 4d": 36, "Ir 5d": 31, "Co 3d": 10, "Sn 5p": 9, "the rest": 12}, "states_at_the_fermi_level_per_eV_per_atom_of_its_element": {"Zr 4d": 0.051, "Co 3d": 0.014, "Ir 5d": 0.044, "Sn 5s": 0.001, "Sn 5p": 0.013}}, "structure": {"cell": {"a": 6.435}, "sites": [["Zr", "4a", 0, 0, 0], ["Co", "4c", 0.25, 0.25, 0.25], ["Ir", "4d", 0.75, 0.75, 0.75], ["Sn", "4b", 0.5, 0.5, 0.5]], "relaxed_in": "r²SCAN", "starting_structure": "a calculated one from the Open Quantum Materials Database"}, "ground_state": {"method": "r²SCAN", "program": "our DFT code", "energy_above_hull_meV_per_atom": 35, "magnetic_order": "ferromagnetic"}, "notes_on_the_results": {"notes": ["Within 1.5 eV of the Fermi level the density of states, per eV and atom and averaged over about 0.1 eV, is highest (1.40) at the lower end of that range. Within 1.5 eV of the Fermi level it is lowest (0.033) at −0.05 eV."]}, "run_times": {"this_property": ["Our DFT code, r²SCAN single point with density of states (4 atoms, 8×8×8 k-mesh, 18×18×18 k-mesh for the density of states, spin-polarised): 69 s on 4 vCPUs (Intel Xeon)."]}}